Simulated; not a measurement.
{"formula": "Ga4SiO8", "space_group": "C2/m", "property": "large polarons", "method": {"name": "r²SCAN, by Fröhlich's model and Feynman's solution of it, from the band masses, the Born charges and the vibrations at Γ", "program": "dft", "known_error": "In our tests on six simple semiconductors and halides, the electrons' coupling lay within 20% of the value that follows from measurements in five (listed by Devreese, arXiv:cond-mat/0004497) and was half of it in CuCl (whose measured phonon we took from memory), and holes, edges of d or f bands and compounds of Pb, Bi or Po weren't tested."}, "notes": ["Masses are in electron masses, at the polar phonons' energy from each band edge, and α is the Fröhlich coupling. The model leaves out short-range forces, which can trap a carrier whatever its α.", "Here k is in the reciprocal vectors of the cell that is given.", "The remaining notes are on the crystal's structure and ground state.", "The gap in r²SCAN is typically 20 to 30% too narrow, by our tests."], "caution": "Some of these results are doubtful; see the notes after them.", "structure": {"cell": {"a": 12.291, "b": 2.942, "c": 9.311, "beta": 126.2}, "sites": [["Ga", "4i", 0.2435, 0, 0.6434], ["Ga", "4i", 0.461, 0, 0.2774], ["Si", "2a", 0, 0, 0], ["O", "4i", 0.1156, 0, 0.7031], ["O", "4i", 0.1523, 0, 0.2066], ["O", "4i", 0.3544, 0, 0.5367], ["O", "4i", 0.4447, 0, 0.0681]], "relaxed_in": "r²SCAN", "starting_structure": "a calculated one from the Alexandria database"}, "values": {"electron_frohlich_coupling": 1.46, "electron_polaron_binding_meV": 118, "electron_polaron_mass_m_e": 0.42, "hole_frohlich_coupling": 6.41, "hole_polaron_binding_meV": null, "hole_polaron_mass_m_e": null, "mean_longitudinal_polar_phonon_meV": 80}, "ground_state": {"method": "r²SCAN", "program": "dft", "energy_above_hull_meV_per_atom": 65, "magnetic_order": "none"}, "notes_on_the_results": {"notes": ["ε∞ is 3.47 and ε₀ is 10.6, and 1/ε∞ − 1/ε₀, as a mean over directions, is 0.193. The longitudinal polar modes that screen most lie between 52 and 113 meV.", "Electrons, at Γ: the conductivity mass is 0.32, and α uses ⟨√m⟩² = 0.32. Summed over the polar modes, α is 1.46, and with a mean phonon of 80 meV the length √(ħ/2mω) is 12.2 Å. The polaron is bound by 118 meV, and its mass is 0.42.", "Holes, at a point near k = (0.56, 0, −0.31): the conductivity mass is 4.8, and α uses ⟨√m⟩² = 6.2. Summed over the polar modes, α is 6.41, and with a mean phonon of 79 meV the length √(ħ/2mω) is 2.8 Å. The polaron is bound by 575 meV, and its mass is 110. With the band's anisotropy, the coupling is taken to add to the polaron's mass as α = 7.64 would in a round band. By direction and band, the masses run from about 3.3 to 25 or more, so one mass stands for them only roughly. The polaron's binding and mass count as no value, since so strongly coupled a carrier may well trap itself and hop, which a large polaron's model doesn't describe. At Γ the valence bands are within 0.03 eV of this edge, which a parabola with that conductivity mass wouldn't be, so the holes' values are rough."]}, "run_times": {"this_property": ["r²SCAN DFPT Γ-point phonons, permittivity and Born charges with their ground state (13 atoms, 81 k-points, further k-points of its own for the field's response): 24 s on 16 vCPUs (AMD EPYC).", "r²SCAN single point with band energies, 2 runs (13 atoms, 81 k-points): 7 s (bands at 1 k-point) and 19 s (bands at 105 k-points) on 4 vCPUs (AMD EPYC).", "r²SCAN single point with band energies (13 atoms, 81 k-points, bands at 197 k-points): 7 s on 16 vCPUs (AMD EPYC).", "Together these used 10 vCPU-minutes."]}}